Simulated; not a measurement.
{"formula": "Sr2YScSe4", "space_group": "P2/m", "property": "relaxed structure and formation energy", "method": {"name": "r²SCAN+rVV10", "program": "dft", "known_error": "On compounds with a large volume per atom in our tests, it missed measured formation enthalpies by 0.06 eV per atom and volumes by 1.7% on average. Its competing phases and elements may have used any of our builds. Put on one zero, their energies agreed within 0.13 meV per atom in nine of ten, but about one magnetic run in fifty ended in another state."}, "notes": ["A learned potential took the relaxation's first steps, and DFT finished it. No distortion of lower symmetry was looked for, except any that an order of spins or orbitals brings, so the crystal may be unstable against one.", "The hull is built from a list of measured and predicted phases of these elements, in the same method. Most of those were relaxed by a learned potential and then loosely by DFT, which in a few left the potential's cell as it was.", "In our tests the cohesive energies of 22 transition metals missed by 0.4 eV per atom on average, and a compound carries its elements' errors in proportion.", "The states at the Fermi level are averaged over about 0.1 eV.", "A label such as Sr1 counts that element's sites, in the structure's order.", "Our list of phases has no other structure of this formula, so none was compared."], "structure": {"cell": {"a": 7.147, "b": 4.125, "c": 7.319, "beta": 109.04}, "sites": [["Sr", "1a", 0, 0, 0], ["Sr", "1e", 0.5, 0.5, 0], ["Y", "1f", 0, 0.5, 0.5], ["Sc", "1g", 0.5, 0, 0.5], ["Se", "2m", 0.2491, 0, 0.7271], ["Se", "2n", 0.266, 0.5, 0.2776]], "relaxed_in": "r²SCAN+rVV10", "before_relaxation": {"source": "a calculated one from the Alexandria database", "space_group": "P2/m", "cell": {"a": 7.187, "b": 4.16, "c": 7.387, "beta": 109.01}, "sites": [["Sr", "1a", 0, 0, 0], ["Sr", "1e", 0.5, 0.5, 0], ["Y", "1f", 0, 0.5, 0.5], ["Sc", "1g", 0.5, 0, 0.5], ["Se", "2m", 0.2494, 0, 0.7269], ["Se", "2n", 0.2661, 0.5, 0.2779]]}}, "values": {"formation_energy_eV_per_atom": -2.114, "energy_above_hull_meV_per_atom": 57, "cohesive_energy_eV_per_atom": 5.02, "band_gap_eV": 0.0, "states_at_fermi_level_per_eV_per_atom": 0.44, "unenhanced_sommerfeld_coefficient_mJ_per_K2_per_mol_of_atoms": 1.04, "density_g_per_cm3": 5.09, "volume_Å3_per_atom": 25.49, "magnetic_order": "none", "dimensions_of_bonding": 3, "is_polar": false, "nearest_neighbours_Å": {"Sc–Se": 2.81, "Y–Se": 2.87, "Sr–Se": 3.02}, "neighbours": {"Sr1": "6 Se at 3.08 Å [SrSe₆ octahedron, angles 84 to 96°]", "Sr2": "6 Se at 3.02 Å [SrSe₆ octahedron, angles 84 to 96°]", "Y": "6 Se (4 at 2.87 and 2 at 2.88 Å) [YSe₆ octahedron, angles 86 to 94°]", "Sc": "6 Se at 2.81 Å [ScSe₆ octahedron, angles 86 to 94°]", "Se1": "1 Sc at 2.81 Å, 2 Y at 2.87 Å and 3 Sr (2 at 3.02 and 1 at 3.08 Å)", "Se2": "2 Sc at 2.81 Å, 1 Y at 2.88 Å and 3 Sr (1 at 3.02 and 2 at 3.08 Å)"}, "lowest_mixture_of_other_formulas": [{"formula": "SrSe", "space_group": "Fm-3m", "share_of_atoms": 0.5, "formation_energy_eV_per_atom": -2.388, "structure_is_from": "the Materials Project"}, {"formula": "ScSe", "space_group": "P6_3/mmc", "share_of_atoms": 0.25, "formation_energy_eV_per_atom": -1.866, "structure_is_by_analogy": true}, {"formula": "YSe", "space_group": "Fm-3m", "share_of_atoms": 0.25, "formation_energy_eV_per_atom": -2.041, "structure_is_from": "the Materials Project"}], "energy_above_that_mixture_meV_per_atom": 57}, "notes_on_the_results": {"notes": ["Through its 6 Se, Sr1 shares edges with 6 Sr, 4 Y and 2 Sc, and corners with 6 Sc. Through its 6 Se, Sr2 shares edges with 6 Sr, 2 Y and 4 Sc, and corners with 6 Y. Through its 6 Se, Y shares edges with 6 Sr, 2 Y and 4 Sc, and corners with 6 Sr. Through its 6 Se, Sc shares edges with 6 Sr, 4 Y and 2 Sc, and corners with 6 Sr.", "The formation energy is relative to fcc Sr (ferromagnetic in r²SCAN+rVV10, unlike the real metal; the moments lower that metal by about 8 meV per Sr atom), hcp Y (ferromagnetic in r²SCAN+rVV10, unlike the real metal; the moments lower that metal by about 40 meV per Y atom), hcp Sc (ferromagnetic in r²SCAN+rVV10, unlike the real metal; the moments lower that metal by about 40 meV per Sc atom) and trigonal Se.", "The ScSe in the mixture lies 33 meV per atom below a measured form, which is in space group Fm-3m (COD 1537916).", "No lower state came from starting with parallel or opposed spins. The first, coarse run had moments, which died in the relaxation."]}, "run_times": {"relaxation_and_ground_state": ["The learned potential PET-MAD, first guess at the structure, which DFT may not use (8 atoms): 11 s on 4 vCPUs (AMD EPYC).", "r²SCAN+rVV10 single point, 4 runs (8 atoms): from 11 s (200 k-points, light settings) to 17 s (50 k-points, spin-polarised) on 4 vCPUs (AMD EPYC), summing to 52 s.", "r²SCAN+rVV10 single point, 8 runs: from 7 s (8 atoms, 144 k-points, spin-polarised, light settings) to 21 s (16 atoms, 72 k-points, spin-polarised, light settings) on 16 vCPUs (AMD EPYC), summing to 1.7 min.", "r²SCAN+rVV10 relaxation, 2 runs (8 atoms, 200 k-points, spin-polarised, 5 steps): 21 s each on 16 vCPUs (AMD EPYC).", "r²SCAN+rVV10 single point with band energies (8 atoms, 240 k-points, bands at 324 k-points): 11 s on 16 vCPUs (AMD EPYC).", "Together these used 46 vCPU-minutes."]}}